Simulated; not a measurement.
{"formula": "MnIr5", "space_group": "Cm", "property": "altermagnetism and spin splitting", "method": {"name": "r²SCAN", "program": "dft", "known_error": "Its classing of a given order agreed with a second analysis for all 137 antiferromagnets in our tests, so it is as sure as the calculated order and structure."}, "notes": ["The values leave out spin–orbit coupling.", "The remaining notes are on the crystal's structure and ground state.", "r²SCAN can give a metal moments that are too large, or that the real one lacks, and can choose the wrong order."], "caution": "The crystal's structure or ground state is in some doubt; see the notes after the results.", "values": {"is_altermagnet": false, "largest_spin_moment_within_a_sphere_μB": 3.6}, "structure": {"cell": {"a": 9.884, "b": 2.729, "c": 6.489, "beta": 104.78}, "sites": [["Mn", "2a", 0, 0, 0], ["Ir", "2a", 0.0545, 0, 0.6114], ["Ir", "2a", 0.3325, 0, 0.6725], ["Ir", "2a", 0.3845, 0, 0.278], ["Ir", "2a", 0.662, 0, 0.3288], ["Ir", "2a", 0.7223, 0, 0.9476]], "relaxed_in": "r²SCAN", "starting_structure": "a calculated one from the Alexandria database"}, "ground_state": {"method": "r²SCAN", "program": "dft", "energy_above_hull_meV_per_atom": 60, "magnetic_order": "antiferromagnetic"}, "notes_on_the_results": {"notes": ["In the calculated order, spins are opposed in all of the Mn–Mn pairs at 2.73 Å. The real crystal's pattern can be another.", "It isn't an altermagnet, since a translation takes one spin's atoms to the other's, which makes the two spins' bands the same at every k-point. None of the orders that were searched is one.", "The remaining notes are on the crystal's structure and ground state.", "Another structure of this formula, one from Alexandria in space group P2/m, lies 42 meV per atom below the crystal."]}}